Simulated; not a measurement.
{"material": "Fm-3m Al(111) on P6/mmm LaCu₂(0001)", "family": "joints between two conductors", "design": {"substrate": "LaCu2", "film": "Al", "fit": 1}, "method": "One abrupt interface between two stoichiometric slabs in vacuum, at 0 K, with the film strained to the substrate. Indices are on the axes of each space group's standard setting. Each crystal was relaxed beforehand in r²SCAN+rVV10 in VASP. The learned potential PET-MAD ranked its faces and endings, and with D3 chose the arrangement, and but for magnetic metals and some other magnets set the film's thinning and inner displacements and each slab's far face, which DFT holds as they are. r²SCAN+rVV10 in our DFT code (PAW, 480 eV, dipole correction) relaxed up to 6 Å on each side of the interface, and the same atoms of each slab alone, for up to three pairs of endings. The values are those of the pair with the highest work of separation less the cost of its two cuts, which is the potential's less what the bare slabs gain in DFT.", "check_against_measurements": {"summary": "The works were compared with published values for 30 pairs. The 6 pairs of solid elements, whose values rest on estimated surface energies, were 0.27 J/m² off (root mean square), but the 24 of a metal on a carbide, nitride or boride, mostly measured as liquid drops and then raised by 28% (the median by which the solid metals' calculated surface energies exceed their liquids' measured surface tensions), were 1.3 J/m² too high on average, and their differences hardly beat predicting none (1.15 against 1.26 J/m²). The work functions of 41 faces, nearly all of elements, were 0.31 eV off, and 0.11 eV too low on average. Works between other compounds, and the distance, are unchecked. About a fifth of the library was added after this comparison: most of its magnets, ordered alloys and semimetals, every crystal of over 24 atoms, and those with Pr, Nd or a noble gas.", "properties": {"work of separation": {"bar": "missed, with an error in a change of 1.18 J/m², against a bar of 0.45 and 1.44 for predicting no change", "least_change_taken_as_resolved": "1.45 J/m²"}, "contact potential": {"bar": "missed, with an error in a change of 0.41 eV, against a bar of 0.30 and 0.82 for predicting no change", "least_change_taken_as_resolved": "0.45 eV"}}}, "warnings": ["Nothing tests how far the two crystals would react in time, or whether this interface could be grown. Other faces, endings or oxygen contents can give very different values."], "substrate": {"formula": "LaCu2", "space_group": "P6/mmm", "lattice_lengths_A": [4.283, 4.283, 3.848], "face": "(0001)", "cells_in_the_ending": 1, "outer_planes_before_relaxing": "Cu₂, La at 1.9 Å", "on_the_relaxed_bare_face": "each element's outermost atom lies at a depth of 0.0 Å for Cu and 1.8 Å for La", "bare_work_function_eV": 4.33}, "film": {"formula": "Al", "space_group": "Fm-3m", "lattice_lengths_A": [3.978, 3.978, 3.978], "face": "(111)", "cells_in_the_ending": 1, "outer_planes_before_relaxing": "Al, Al at 2.3 Å", "note": "The lattice lengths are the unstrained crystal's, and the bare levels the strained film's.", "bare_work_function_eV": 4.11}, "fit": "7 cells of Al(111) on 3 of LaCu₂(0001), with [12-3] along [1-100], in 47.7 Å² and 69 atoms; the film is strained by −0.3% and −0.3% in the plane and +0.4% along its normal", "values": {"work_of_separation_J_per_m2": 2.63, "shortest_distance_across_A": 2.38, "contact_potential_eV": -0.22}, "standard_errors": {}, "definitions": {"work_of_separation_J_per_m2": "The energy to part the interface into two relaxed slabs, with the film still strained.", "shortest_distance_across_A": "The shortest distance between an atom of the substrate and one of the film.", "contact_potential_eV": "The film's work function less the substrate's, on the bare faces that join."}, "search": ["the learned potential PET-MAD, with D3's dispersion, relaxed 32 placings of 2 pairs of endings, and has a work of separation of 2.90 J/m² for this one", "LaCu₂ ends, before relaxing and in one cell of its face, in Cu₂, La at 1.9 Å"], "other_endings": ["in the same DFT with LaCu₂ ending in La, Cu₂ at 1.9 Å, which ranks 0.77 J/m² behind: contact potential +1.36 eV and work of separation 1.87 J/m², with a bare work function of 2.75 eV for LaCu₂ and Al–La nearest across (its joined cell's furthest atom, of Al, moved 0.33 Å)"], "bonding": "shortest distance across 2.38 Å (Al–Cu, the film's atom first); contacts within 1.17 times their covalent radii and 0.7 Å of both atoms' shortest: Al–Cu 33.6 per nm² at 2.38–2.68 Å", "structure": {"cell_A": [[0.0, 7.419, 0.0], [-6.425, -3.709, 0.0], [0.0, 0.0, 35.84]], "symbols": "La Cu Cu La Cu Cu La Cu Cu La Cu Cu La Cu Cu La Cu Cu La Cu Cu La Cu Cu La Cu Cu Al Al Al Al Al Al Al Al Al Al Al Al Al Al Al Al Al Al Al Al Al Al Al Al Al Al Al Al Al Al Al Al Al Al Al Al Al Al Al Al Al Al", "substrate_atoms": 27, "positions_from_the_learned_potential_A": [[-4.28, -0.01, 6.57], [-4.28, 2.47, 8.2], [-2.14, 1.23, 8.2], [-4.29, -0.01, 10.16], [-4.32, 2.45, 12.04], [-2.15, 1.24, 12.01], [-4.12, -0.14, 13.98], [-4.4, 2.31, 15.82], [-2.15, 1.26, 15.8], [-6.42, 3.7, 6.57], [-6.42, -1.24, 8.2], [-4.28, 4.94, 8.2], [-0.01, 7.41, 10.16], [-0.01, 2.52, 12.04], [-4.29, -2.47, 11.94], [-6.38, -3.46, 13.99], [-0.11, 2.68, 15.82], [-4.29, -2.45, 16.02], [-2.14, 3.7, 6.57], [-2.14, 6.18, 8.2], [-6.42, 1.23, 8.2], [-2.15, 3.7, 10.16], [-2.11, 6.18, 12.04], [-0.0, 4.95, 12.29], [-2.37, 3.66, 13.98], [-1.93, 6.19, 15.82], [-0.01, 4.96, 14.79], [-4.0, -0.85, 29.27], [-2.46, -0.32, 26.95], [-3.69, 0.74, 24.65], [-3.99, -0.85, 22.34], [-2.46, -0.3, 20.04], [-3.7, 0.7, 17.64], [-5.83, -2.97, 29.27], [-4.3, -2.44, 26.95], [-5.52, -1.38, 24.65], [-5.83, -2.97, 22.34], [-4.3, -2.44, 20.15], [-5.48, -1.36, 17.92], [-3.08, 3.91, 29.27], [-1.55, 4.45, 26.95], [-2.77, 5.51, 24.65], [-3.08, 3.92, 22.34], [-1.5, 4.41, 20.03], [-2.76, 5.46, 17.92], [-1.24, 6.03, 29.27], [-6.13, 2.86, 26.95], [-0.93, 0.21, 24.65], [-1.24, 6.04, 22.34], [-6.19, 2.84, 20.03], [-0.9, 0.21, 17.65], [-4.92, 1.8, 29.27], [-3.38, 2.33, 26.95], [-4.61, 3.39, 24.65], [-4.91, 1.8, 22.34], [-3.37, 2.32, 20.04], [-4.65, 3.41, 17.92], [-2.16, 1.27, 29.27], [-0.63, 1.8, 26.95], [-1.85, 2.86, 24.65], [-2.16, 1.27, 22.34], [-0.64, 1.79, 20.04], [-1.88, 2.88, 17.64], [-0.33, 3.38, 29.27], [-5.22, 0.21, 26.95], [-0.02, 4.98, 24.65], [-0.32, 3.39, 22.34], [-5.2, 0.26, 20.02], [-0.01, 4.97, 17.23]], "relaxed_positions_A": [[-4.28, -0.01, 6.57], [-4.28, 2.47, 8.2], [-2.14, 1.23, 8.2], [-4.29, -0.01, 10.16], [-4.33, 2.44, 12.04], [-2.15, 1.24, 12.0], [-4.09, -0.15, 13.99], [-4.42, 2.29, 15.91], [-2.16, 1.26, 15.9], [-6.42, 3.7, 6.57], [-6.42, -1.24, 8.2], [-4.28, 4.94, 8.2], [-0.01, 7.41, 10.16], [-0.02, 2.53, 12.04], [-4.29, -2.47, 11.95], [-6.39, -3.44, 14.0], [-0.12, 2.7, 15.9], [-4.3, -2.45, 16.1], [-2.14, 3.7, 6.57], [-2.14, 6.18, 8.2], [-6.42, 1.23, 8.2], [-2.15, 3.7, 10.16], [-2.1, 6.16, 12.05], [-0.01, 4.95, 12.31], [-2.4, 3.63, 13.99], [-1.92, 6.19, 15.9], [-0.01, 4.96, 14.84], [-4.0, -0.87, 29.43], [-2.47, -0.34, 27.11], [-3.69, 0.72, 24.81], [-4.0, -0.87, 22.5], [-2.47, -0.32, 20.16], [-3.7, 0.7, 17.75], [-5.84, -2.99, 29.43], [-4.3, -2.46, 27.11], [-5.53, -1.4, 24.81], [-5.83, -2.99, 22.5], [-4.31, -2.46, 20.27], [-5.48, -1.36, 18.0], [-3.08, 3.9, 29.43], [-1.55, 4.43, 27.11], [-2.77, 5.49, 24.81], [-3.08, 3.9, 22.5], [-1.52, 4.4, 20.14], [-2.76, 5.46, 18.0], [-1.25, 6.02, 29.43], [-6.14, 2.84, 27.11], [-0.94, 0.19, 24.81], [-1.24, 6.02, 22.5], [-6.19, 2.83, 20.14], [-0.9, 0.21, 17.74], [-4.92, 1.78, 29.43], [-3.39, 2.31, 27.11], [-4.61, 3.37, 24.81], [-4.92, 1.78, 22.5], [-3.38, 2.31, 20.16], [-4.65, 3.4, 18.0], [-2.17, 1.25, 29.43], [-0.63, 1.78, 27.11], [-1.86, 2.84, 24.81], [-2.16, 1.25, 22.5], [-0.64, 1.78, 20.16], [-1.87, 2.88, 17.74], [-0.33, 3.37, 29.43], [-5.22, 0.19, 27.11], [-0.02, 4.96, 24.81], [-0.33, 3.37, 22.5], [-5.21, 0.24, 20.14], [-0.01, 4.97, 17.32]], "largest_force_eV_per_A": 0.013}, "run_times": ["structure search with the learned potential PET-MAD and D3 (69 atoms): 104 s on 16 vCPUs (Intel Xeon).", "r²SCAN+rVV10 relaxation of a slab in our DFT code, 3 runs (27 to 69 atoms): 166 to 1,000 s each on 16 vCPUs (AMD EPYC, Intel Xeon).", "r²SCAN+rVV10 single point of a slab in our DFT code, 3 runs (27 to 69 atoms): 110 to 410 s each on 16 vCPUs (AMD EPYC).", "r²SCAN+rVV10 relaxation of a slab in our DFT code, 2 runs (42 to 69 atoms): 49 to 189 s each on 16 vCPUs (AMD EPYC).", "r²SCAN+rVV10 single point of a slab in our DFT code, 2 runs (42 to 69 atoms): 18 to 158 s each on 16 vCPUs (AMD EPYC, Intel Xeon)."]}